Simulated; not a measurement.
{"step": "NO* → N* + O*", "covered_by": "O*, 10 in the cell, or 9.7 a nm²", "face": "Ir(111)", "about": "Part of a network of reactions for the thermal atomic layer deposition of Ir on itself. The slab was cut from the crystal at rev-vdW-DF2's lattice (a = 3.859 Å), and is 11.1 Å thick, with its lowest 67% of atoms held. In rev-vdW-DF2's tests of this slab with Cl, CO and an adatom, a finer k-mesh than the energies' moved an energy of adsorption by up to 0.02 eV (1.0%), a wider cell (where the site was the same) by 0.05 eV (2.3%), and more held layers by 0.06 eV (2.9%), where the percentages are of those energies' mean size.", "method": "Plane-wave PAW DFT in our DFT code. rev-vdW-DF2 made the structures and vibrations, from starts that learned potentials proposed, and r²SCAN+rVV10, optB88-vdW and RPBE are single points on those structures. optB88-vdW is close kin to rev-vdW-DF2, so their agreement shows little. RPBE has no dispersion, so it binds large fragments too weakly, to the slab and to each other. A star marks what is adsorbed. Energies are electronic, with no zero-point energy unless they say so. PET-MAD ran with D3 dispersion. The slab is Ir96, with its lowest 64 atoms held, in a cell of 1.03 nm² by 27.5 Å, with a dipole correction. Its k-mesh is 2×2 shifted for structures and 3×3 shifted for energies, which are extrapolated from a Gaussian smearing of 0.2 eV. Each energy had a search for lower electronic states. rev-vdW-DF2's also tested for a magnet, and the other methods have spin only where it found one. In a bond or a structure the slab's atoms are marked (s) and the layer's (l), and z is from the slab's highest atom under the layer alone. Atoms count as bonded within 1.22 times the sum of their covalent radii plus 0.1 Å, and hollows of different stacking aren't told apart. Wavenumbers are with the slab held still, so by the reduced mass the stretch of a bond to one of its atoms is too low, by up to about half where that atom is much the lighter. The layer is held still too, so the stretch of a heavy atom's bond to one of its light atoms can be several times too low. The layer's copies are spectators, and whatever the equation names is added to them. Every structure has that same count, which stay whole on the slab but are arranged anew, and its energy is taken against the layer alone, as its own search arranged it, which needn't be the lowest way. What is added can squeeze the spectators into the rest of a small cell, which can cost more than on a wide face at this coverage. Only a metal atom that is added, bare or in a complex, may bond to spectators, and not if one of its ligands is their like. Any other bond to one counts as another species, and so as another step. Whether such a layer would form, or last at a process's temperature, isn't tested here. Each reactant and product is at its lowest found, in a cell of its own with the whole layer.", "the_layer_alone_in_rev-vdW-DF2": {"copies_by_their_bonds": {"O to 3 Ir": 10}}, "search": "The learned potential PET-MAD began 18 scans and 40 guesses with the bonds half made, tried tops in 112 further arrangements of the spectators, and refined the lowest. DFT tried 3 of its lowest paths, and a lower one may exist. Moves between sites, of the spectators too, are taken to be faster than the step.", "known_errors": ["Against 15 barriers of small molecules on Ru, Rh, Ir and NiAl, derived from measurements (three are those of functionals that match molecular beams, one of them RPBE), the mean absolute error was 0.41 eV (46% of the mean size) in rev-vdW-DF2, 0.50 (55%) in r²SCAN+rVV10, 0.35 (39%) in optB88-vdW and 0.16 (18%) in RPBE. On average rev-vdW-DF2 put the 7 from the gas 0.56 eV (77%) too low, the 5 splittings on the surface 0.29 eV (31%) too low and the 3 recombinations 0.28 eV (22%) too high. In rev-vdW-DF2, 29 differences between them of over 0.2 eV (0.87 on average) were 58% off, and 86% had the right sign. So rev-vdW-DF2 missed our pass mark (0.2 eV and 25%, with differences under 50% off and 85% right in sign). RPBE met it. Trends between faces are barely tested. No measured case had a halogen, a precursor or a large ligand, or was on Mo or a silicide.", "That check is of clean faces. Among spectators only two values were checked, water's binding among O on Ru and CO's barrier to burning among O on Rh (with 0.44 of a layer, against the measured 0.5), and the mean absolute error was 0.18 eV (20% of the mean size) in rev-vdW-DF2, 0.33 (37%) in r²SCAN+rVV10, 0.18 (21%) in optB88-vdW and 0.27 (30%) in RPBE. These are too few for a pass.", "A lower arrangement may exist. A fragment that is no step's reactant has seldom had such a start.", "Of 161 random states and tops on covered faces, a search twice as long from another seed found one lower by over 0.1 eV for 29 (18%), by 1.12 eV at most, and only a higher one for 25. It found one for 1 of the 2 that had none.", "In 14 random cases with no spin in the narrower cells, VASP's r²SCAN+rVV10 gave the saddles' heights over their two ends within 0.008 eV of this program's on average (1.0% of their mean size), and 0.04 eV at worst."], "outcome": "The top is a saddle that was converged on DFT's forces, with a negative curvature along its mode. DFT relaxations from its two sides gave the structures before and after it. Those could stop at 0.05 eV/Å, so either may be a shelf and no true minimum.", "top_above_the_reactants_eV": {"covered": {"rev-vdW-DF2": 2.23, "r²SCAN+rVV10": 2.31, "optB88-vdW": 2.25, "RPBE": 2.56, "range": "0.33 eV, 14% of their mean size (0.08 eV without RPBE)"}, "clean": {"rev-vdW-DF2": 1.24, "r²SCAN+rVV10": 1.3, "optB88-vdW": 1.18, "RPBE": 1.33}}, "top_above_the_products_eV": {"covered": {"rev-vdW-DF2": 1.32, "r²SCAN+rVV10": 1.61, "optB88-vdW": 1.26, "RPBE": 1.2, "range": "0.41 eV, 30% of their mean size (0.35 eV without RPBE)"}, "clean": {"rev-vdW-DF2": 2.28, "r²SCAN+rVV10": 2.55, "optB88-vdW": 2.22, "RPBE": 2.12}}, "reaction_energy_eV": {"covered": {"rev-vdW-DF2": 0.91, "r²SCAN+rVV10": 0.7, "optB88-vdW": 0.99, "RPBE": 1.37, "range": "0.67 eV, 68% of their mean size (0.29 eV without RPBE)", "signs": "agree"}, "clean": {"rev-vdW-DF2": -1.04, "r²SCAN+rVV10": -1.25, "optB88-vdW": -1.04, "RPBE": -0.79}}, "rise_of_the_top_from_the_clean_face_eV": {"rev-vdW-DF2": 1.76, "r²SCAN+rVV10": 1.77, "optB88-vdW": 1.82, "RPBE": 1.87, "range": "0.11 eV, 6% of their mean size (0.06 eV without RPBE)", "signs": "agree"}, "rates": {"about": "By transition-state theory, at kT/h over the highest in free energy of the top and the two sides, with no tunnelling, diffusion or count of equivalent paths. Where two fragments meet, a constant is per site, and is to be multiplied by both coverages. The adsorbate's atoms vibrate harmonically on a rigid slab, with imaginary modes and those under 50 cm⁻¹ raised to that, which understates the entropy of what is loosely bound. They leave out the layer's own vibrations and the entropy of its arrangements.", "°C": [200, 300, 400], "forward": {"rev-vdW-DF2_zero_point_change_to_the_top_eV": -0.07, "rev-vdW-DF2_prefactor_over_the_top_at_300_°C_per_s": "8.1e+11", "log10_rate_constant_per_s": {"rev-vdW-DF2": [-11.2, -7.1, -4.3], "r²SCAN+rVV10": [-12.0, -7.8, -4.8], "optB88-vdW": [-11.4, -7.3, -4.4], "RPBE": [-14.7, -10.0, -6.8], "range": [3.5, 2.9, 2.5], "range_without_RPBE": [0.8, 0.7, 0.5]}}, "backward": {"rev-vdW-DF2_zero_point_change_to_the_top_eV": -0.04, "rev-vdW-DF2_prefactor_over_the_top_at_300_°C_per_s": "1.8e+13", "log10_rate_constant_per_s": {"rev-vdW-DF2": [-0.5, 2.0, 3.7], "r²SCAN+rVV10": [-3.5, -0.5, 1.6], "optB88-vdW": [0.2, 2.5, 4.2], "RPBE": [0.9, 3.1, 4.7], "range": [4.4, 3.6, 3.1], "range_without_RPBE": [3.7, 3.0, 2.6]}}}, "in_rev-vdW-DF2": {"apart": {"NO*": "N to 1 Ir", "N*": "N to 3 Ir", "O*": "O to 3 Ir"}, "along_the_path": {"before": {"eV_against_the_top_on_the_structures_mesh": -1.25, "parting_N1–O2_Å": 1.27, "bonded": "N to 2 Ir; O to 1 Ir"}, "top": {"eV_against_the_top_on_the_structures_mesh": 0.0, "parting_N1–O2_Å": 2.09, "bonded": "N to 2 Ir; O to 1 Ir"}, "after": {"eV_against_the_top_on_the_structures_mesh": -0.84, "parting_N1–O2_Å": 3.13, "bonded": "N to 3 Ir; O to 1 Ir"}}, "at_the_top": {"bonds_to_the_slab_Å": {"N1–Ir(s)": [1.94, 1.94], "O2–Ir(s)": [1.83]}, "bader_charge_e": -0.98, "bader_charges_e": {"N1": -0.44, "O2": -0.54}, "work_function_eV": {"the_layer_alone": 6.36, "with_it": 6.74}, "wavenumbers_cm-1": "356i 181 228 459 631 658", "to_the_nearest_spectators_Å": ["N1–O(l) 2.78", "N1–O(l) 2.80", "O2–O(l) 3.28"], "structure_Å": "N1 0.00 0.00 1.45; O2 0.03 2.07 1.75; Ir(s) -1.29 0.12 0.00; Ir(s) 1.28 0.09 -0.01; Ir(s) -0.02 2.45 -0.04; O(l) -2.68 -0.68 1.26; O(l) 2.69 -0.74 1.24; O(l) 2.65 3.96 1.19"}}, "run_times": ["a search for a fragment's layers with the learned potential PET-MAD (114 atoms): 1,346 s on 16 vCPUs (AMD EPYC).", "anneals by molecular dynamics, and relaxations with a learned potential, and not DFT (106 atoms): 139 s on one shared H100.", "relaxations with a learned potential, and not DFT (106 atoms): 1 s on one shared H100.", "rev-vdW-DF2 relaxation of a slab in our DFT code, 5 runs (106 atoms): 68 to 123 s each on 16 vCPUs (AMD EPYC, Intel Xeon).", "rev-vdW-DF2 single point on a slab in our DFT code, with a search for lower electronic states, 3 runs (106 to 108 atoms): 48 to 804 s each on 16 vCPUs (AMD EPYC).", "a search for a fragment's poses with the learned potential PET-MAD (98 atoms): 179 s on 16 vCPUs (AMD EPYC).", "a search for a step's saddles with the learned potential PET-MAD, 2 runs (98 to 108 atoms): 347 to 1,450 s each on 16 vCPUs (AMD EPYC, Intel Xeon).", "a search for a fragment's poses among spectators with the learned potential PET-MAD (108 atoms): 259 s on 16 vCPUs (Intel Xeon).", "rev-vdW-DF2 search for a saddle and its ends in our DFT code, with the learned potential PET-MAD choosing the steps (108 atoms): 1,435 s on 16 vCPUs (AMD EPYC).", "r²SCAN+rVV10 single point on a slab in our DFT code, with a search for lower electronic states, 2 runs (106 to 108 atoms): 225 to 393 s each on 16 vCPUs (AMD EPYC, Intel Xeon).", "optB88-vdW single point on a slab in our DFT code, with a search for lower electronic states, 2 runs (106 to 108 atoms): 71 to 186 s each on 16 vCPUs (AMD EPYC, Intel Xeon).", "RPBE single point on a slab in our DFT code, with a search for lower electronic states, 2 runs (106 to 108 atoms): 48 to 58 s each on 16 vCPUs (AMD EPYC).", "rev-vdW-DF2 force constants of an adsorbate by finite differences in our DFT code (108 atoms): 666 s on 16 vCPUs (Intel Xeon)."]}